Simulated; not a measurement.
{"formula": "KLiAgF6", "space_group": "C2", "property": "band gap", "method": {"name": "HSE06, without phonons or spin–orbit coupling", "program": "dft", "known_error": "We have no test on such magnets, and in our tests on 44 magnetic insulators of 3d metals HSE06 missed the measured gap by 0.7 eV on average."}, "notes": ["The least direct gap is taken within one spin.", "Coordinates of k are in the reciprocal axes of the conventional cell.", "The remaining notes are on the crystal's structure and ground state.", "r²SCAN can choose the wrong magnetic order, or give one to a crystal that really has none."], "caution": "The crystal's structure or ground state is in some doubt; see the notes after the results.", "structure": {"cell": {"a": 5.372, "b": 8.92, "c": 5.827, "beta": 91.2}, "sites": [["K", "2a", 0, 0, 0], ["Li", "2b", 0, 0.6796, 0.5], ["Ag", "2b", 0, 0.3361, 0.5], ["F", "4c", 0.137, 0.496, 0.6846], ["F", "4c", 0.1707, 0.1869, 0.6842], ["F", "4c", 0.1821, 0.8152, 0.7002]], "relaxed_in": "r²SCAN", "starting_structure": "a calculated one from the Alexandria database"}, "values": {"band_gap_eV": 2.2, "gap_type": "indirect", "valence_top_at": "Γ", "conduction_bottom_at": "zone-boundary point k = (0, 1, 0.5)", "least_direct_gap_eV": 2.26, "least_direct_gap_at": "zone-boundary point k = (0, 1, 0.5)", "sizes_of_the_largest_moments_within_atomic_spheres_μB": {"Ag": 0.38, "F": 0.23}}, "ground_state": {"method": "r²SCAN", "program": "dft", "energy_above_hull_meV_per_atom": 37, "band_gap_eV": 0.72, "magnetic_order": "ferromagnetic", "kind_of_order_is_decided_in_this_method": false}, "notes_on_the_results": {"notes": ["Both edges belong to the majority spin.", "The remaining notes are on the crystal's structure and ground state.", "The magnetic order is undecided, since the lowest states are too close to rank with confidence.", "The gap depends on the order: in r²SCAN and on the same k-points, another state, with opposed spins and no net moment, has a gap that is 0.06 eV wider."]}, "run_times": {"this_property": ["HSE06 single point with band energies (9 atoms, 48 k-points, bands at 4 k-points, spin-polarised): 33 s on 16 vCPUs (Intel Xeon)."]}}